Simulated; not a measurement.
{"formula": "LaYAu2Ge2", "space_group": "P3m1", "property": "Mössbauer parameters", "of": {"nucleus": "197Au"}, "method": {"name": "r²SCAN", "program": "dft", "known_error": "Those of linear gold(I) were 11 to 38% too small, and those of square-planar gold(III) up to 1.9 mm/s off, most of all where the measured one is near zero."}, "notes": ["Spin–orbit coupling is left out, which can move the gradients at and beside Au. In our tests it moved some heavy elements' by next to nothing, and Bi's in Bi₂Se₃ by over half.", "The line was fitted to shifts from −1.47 to +2.45 mm/s, so one outside that range may be further off."], "values": {"sites": {"Au1": {"isomer_shift_mm_per_s": null, "quadrupole_splitting_mm_per_s": 3.01, "Vzz_1e21_V_per_m2": 28.4, "asymmetry": 0, "Vzz_axis": "along c"}, "Au2": {"isomer_shift_mm_per_s": null, "quadrupole_splitting_mm_per_s": 4.31, "Vzz_1e21_V_per_m2": 40.6, "asymmetry": 0, "Vzz_axis": "along c"}}}, "structure": {"cell": {"a": 4.455, "c": 7.815}, "sites": [["La", "1a", 0, 0, 0], ["Y", "1a", 0, 0, 0.4945], ["Au", "1b", "1/3", "2/3", 0.2924], ["Au", "1c", "2/3", "1/3", 0.7404], ["Ge", "1b", "1/3", "2/3", 0.7064], ["Ge", "1c", "2/3", "1/3", 0.2253]], "relaxed_in": "r²SCAN", "starting_structure": "a calculated one from the Open Quantum Materials Database"}, "ground_state": {"method": "r²SCAN", "program": "dft", "energy_above_hull_meV_per_atom": 0, "magnetic_order": "none"}, "notes_on_the_results": {"notes": ["The parameters are for atoms at rest. Velocities are for the γ ray of 77.3 keV. The splitting has the sign of eQVzz, for the ground level's tabulated quadrupole moment Q of +547 mb (Stone, IAEA, INDC(NDS)-0833, 2021). A site's number counts its element's sites in the structure's order.", "At Au1 the isomer shift comes out as +3.79 mm/s.", "At Au2 the isomer shift comes out as +3.95 mm/s.", "By Löwdin's projections in the DFT code, Au1's d orbitals hold 9.55 electrons, and dxy + dx²−y² − (dxz + dyz)/2 − dz² is −0.07, with z along the axis of Vzz; Au2's d orbitals hold 9.57 electrons, and dxy + dx²−y² − (dxz + dyz)/2 − dz² is −0.08, with z along the axis of Vzz. These counts move charge from anions to cations, so they compare only between sites with like neighbours, and to about 0.03 electron. A positive imbalance makes Vzz more positive, but uneven p orbitals, which aren't counted, often outweigh it.", "The isomer shift is against a source in Pt, from the density at the nucleus by a straight line that is fitted to the measured shifts of 12 sites. It misses those by nearly a fifth of their range, so the shift isn't given as a value."]}, "run_times": {"this_property": ["r²SCAN single point with electric field gradients (6 atoms, 3,564 k-points): 2.9 min on 4 vCPUs (Intel Xeon).", "r²SCAN single point with electric field gradients on a coarser k-mesh as a check (6 atoms, 1,568 k-points): 50 s on 4 vCPUs (Intel Xeon).", "r²SCAN single point (6 atoms, 847 k-points): 29 s on 4 vCPUs (AMD EPYC).", "Together these used 17 vCPU-minutes."]}}